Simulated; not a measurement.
{"formula": "Fr2NaMoBr6", "space_group": "Fm-3m", "property": "electric field gradients and quadrupole couplings", "method": {"name": "r²SCAN+U+rVV10 (U = 2.7 eV on Mo)", "program": "dft", "known_error": "In our tests on 74 crystals, none a known magnet or with a U, 83 quadrupole couplings lay typically 10% from the measured ones, but small ones can be far off, and in four salts with nearly degenerate d orbitals Fe's Mössbauer splittings were mostly 1.6 to 3 times too large."}, "notes": ["The gradients are for atoms at rest. Vzz is the tensor's principal value of largest size. A coupling is the size of eQVzz/h, for the isotope's tabulated quadrupole moment Q (Stone, IAEA, INDC(NDS)-0833, 2021).", "We haven't compared a gradient at Fr with measurement, so the known error doesn't cover it.", "The gradients are those of the magnetic state, whose order, uneven filling of the orbitals or slight distortion can give a site a gradient or an asymmetry that the structure's symmetry forbids. Where it makes a site's atoms differ, the largest is given. An NQR line leaves out the hyperfine field of that order, which would split it.", "The values leave out spin–orbit coupling.", "The remaining notes are on the crystal's structure and ground state.", "Nearly all the compounds of Fr from which the hull is built are copies of like elements' compounds, so a missing competing phase is likelier than usual.", "r²SCAN+U+rVV10 can choose the wrong magnetic order, or give one to a crystal that really has none."], "caution": "The crystal's structure or ground state is in some doubt; see the notes after the results.", "structure": {"cell": {"a": 10.996}, "sites": [["Fr", "8c", 0.25, 0.25, 0.25], ["Na", "4a", 0, 0, 0], ["Mo", "4b", 0.5, 0.5, 0.5], ["Br", "24e", 0.2615, 0, 0]], "relaxed_in": "r²SCAN+U+rVV10 (U = 2.7 eV on Mo)", "starting_structure": "a guess, made by putting other elements into another crystal's structure, with its cell estimated from like compounds, by learned potentials and a fit to DFT's volumes"}, "values": {"sites": {"Fr": {"Vzz_1e21_V_per_m2": 0.011, "asymmetry": 0.0}, "Na": {"Vzz_1e21_V_per_m2": 0.0}, "Mo": {"Vzz_1e21_V_per_m2": 0.0}, "Br": {"Vzz_1e21_V_per_m2": 24.9, "asymmetry": 0.0, "Vzz_axis": "along ⟨100⟩ (along its bonds to Mo and Na)", "isotope": "79Br", "quadrupole_coupling_size_MHz": 186, "highest_NQR_line_MHz": 93.1}}}, "ground_state": {"method": "r²SCAN+U+rVV10", "program": "dft", "energy_above_hull_meV_per_atom": 0, "magnetic_order": "antiferromagnetic"}, "notes_on_the_results": {"notes": ["Among the atoms of Br, Vzz lies along 3 different directions.", "By Löwdin's projections, Br's p orbital along the axis of Vzz holds 1.71 electrons, and the two across it 1.94 each on average. These counts move charge from anions to cations, so they compare only between sites with like neighbours, and to about 0.03 electron. In our tests such counts followed large changes of a gradient, but not always those of about 10%.", "The remaining notes are on the crystal's structure and ground state.", "The gap in r²SCAN+U+rVV10 may be too narrow, but a U on Mo or W can also open a gap in a crystal that is really a metal."]}, "run_times": {"this_property": ["r²SCAN+U+rVV10 single point with electric field gradients (20 atoms, 64 k-points, spin-polarised): 51 s on 16 vCPUs (Intel Xeon).", "r²SCAN+U+rVV10 single point (20 atoms, 64 k-points, spin-polarised): 67 s on 16 vCPUs (Intel Xeon).", "Together these used 31 vCPU-minutes."]}}